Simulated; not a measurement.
{"formula": "YMnCuGe2", "space_group": "I-4m2", "property": "magnetic ground state among collinear orders", "method": {"name": "r²SCAN", "program": "dft", "known_error": "On metals of V to Ni other than oxides and halides in our tests, it told rightly whether a magnet has a net moment or is an antiferromagnet in 82 of 96, made strong magnets' net moments 14% too large on average, and gave moments to 13 of 22 that have no magnetic order. Its competing phases and elements may have used any of our builds. Put on one zero, their energies agreed within 0.13 meV per atom in nine of ten, but about one magnetic run in fifty ended in another state."}, "notes": ["The moments are spins alone, and a site's is that within a sphere whose radius is about 0.4 of its atom's shortest bond.", "Moments that are too large can reverse the polarisation's sign, as they do in iron.", "In our tests r²SCAN made most magnetic metals' net moments too large, a few by over half. A weak moment can be several times too large, and even a large one may not be real."], "caution": "Some of these results are doubtful; see the notes after them.", "values": {"magnetic_order": "ferromagnetic", "kind_of_order_is_decided_in_this_method": true, "net_moment_μB_per_formula_unit": 3.69, "magnetisation_T": 0.49, "site_moments_μB": {"Y": 0.03, "Mn": 3.52, "Cu": 0.03, "Ge": -0.05}, "spin_polarisation_at_fermi_level_percent": -37, "list_of_orders": [{"order": "parallel spins", "energy_meV_per_magnetic_atom": 0}, {"order": "spins opposed in all of the Mn–Mn pairs at 4.05 Å and half at 6.03 Å", "energy_meV_per_magnetic_atom": 41}, {"order": "spins opposed in half of the Mn–Mn pairs at 4.05 Å and 1/4 at 6.03 Å", "energy_meV_per_magnetic_atom": 57}, {"order": "spins opposed in half of the Mn–Mn pairs at 4.05 Å and half at 6.03 Å", "energy_meV_per_magnetic_atom": 109}]}, "structure": {"cell": {"a": 4.053, "c": 10.621}, "sites": [["Y", "2a", 0, 0, 0], ["Mn", "2c", 0, 0.5, 0.25], ["Cu", "2d", 0, 0.5, 0.75], ["Ge", "4e", 0, 0, 0.3829]], "relaxed_in": "r²SCAN", "starting_structure": "a calculated one from the Alexandria database"}, "ground_state": {"method": "r²SCAN", "program": "dft", "energy_above_hull_meV_per_atom": 16}, "notes_on_the_results": {"notes": ["By their coarse meshes of k-points, the list's energies can be several meV off.", "The polarisation is averaged over about 0.1 eV, and is negative since it favours the minority spin.", "This is the lowest state found from five collinear starts. The list's distances and energies, per Mn, are from rougher runs with fewer k-points, on the structure relaxed from parallel spins. With the two compared states relaxed and with the full k-points, the best other state lies 39 meV per Mn higher. The list leaves out further states, from +129 up."]}}